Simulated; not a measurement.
{"formula": "MnCoB", "space_group": "Pnma", "property": "magnetic ground state among collinear orders", "method": {"name": "r²SCAN", "program": "dft", "known_error": "On metals of V to Ni other than oxides and halides in our tests, it told rightly whether a magnet has a net moment or is an antiferromagnet in 82 of 96, made strong magnets' net moments 14% too large on average, and gave moments to 13 of 22 that have no magnetic order. Its competing phases and elements may have used any of our builds. Put on one zero, their energies agreed within 0.13 meV per atom in nine of ten, but about one magnetic run in fifty ended in another state."}, "notes": ["The moments are spins alone, and a site's is that within a sphere whose radius is about 0.4 of its atom's shortest bond.", "Moments that are too large can reverse the polarisation's sign, as they do in iron.", "r²SCAN puts the magnetic metals Cr, Fe and Co too low in energy beside many of their compounds, so one that has been made can seem unstable, most of all where that element is among its competing phases.", "In our tests r²SCAN made most magnetic metals' net moments too large, a few by over half. A weak moment can be several times too large, and even a large one may not be real.", "r²SCAN's large moments on Mn made several metals' volumes over 5% too large in our tests."], "caution": "Some of these results are doubtful; see the notes after them.", "structure": {"cell": {"a": 5.717, "b": 2.965, "c": 6.745}, "sites": [["Mn", "4c", 0.0292, 0.25, 0.1705], ["Co", "4c", 0.1498, 0.25, 0.5609], ["B", "4c", 0.2707, 0.25, 0.8617]], "relaxed_in": "r²SCAN", "starting_structure": "a calculated one from the Open Quantum Materials Database"}, "values": {"magnetic_order": "ferromagnetic", "kind_of_order_is_decided_in_this_method": true, "net_moment_μB_per_formula_unit": 4.53, "magnetisation_T": 1.84, "site_moments_μB": {"Mn": 3.11, "Co": 1.51, "B": -0.17}, "spin_polarisation_at_fermi_level_percent": -38, "list_of_orders": [{"order": "parallel spins", "energy_meV_per_magnetic_atom": 0}, {"order": "spins opposed in all of the Co–Co pairs at 2.41 Å, none of the Co–Mn pairs at 2.47 Å and none at 2.55 Å (1.1 μB on Co)", "energy_meV_per_magnetic_atom": 45}, {"order": "spins opposed in all of the Co–Co pairs at 2.41 Å, none of the Co–Mn pairs at 2.47 Å and all at 2.55 Å (0.8 μB on Co)", "energy_meV_per_magnetic_atom": 134}]}, "ground_state": {"method": "r²SCAN", "program": "dft", "energy_above_hull_meV_per_atom": 56}, "notes_on_the_results": {"notes": ["By their coarse meshes of k-points, the list's energies can be several meV off.", "The polarisation is averaged over about 0.1 eV, and is negative since it favours the minority spin.", "The crystal lies 56 meV per atom above another structure of this formula, one from Alexandria in space group Pmma.", "This is the lowest state found from 21 collinear starts. The list's distances and energies, per Mn or Co atom, are from rougher runs with fewer k-points, on the structure relaxed from parallel spins. With the two compared states relaxed and with the full k-points, the best other state lies 19.5 meV per Mn or Co atom higher. The list leaves out further states, from +135 up.", "The best other state, which lay at +45 meV per Mn or Co atom in the rougher runs, has relaxed into a structure that differs from the ground state's by a strain of up to 3.1% and shifts of up to 0.06 Å. A start with parallel spins that is relaxed from there reaches no clearly lower form."]}}